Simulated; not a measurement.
{"formula": "NiSnBr6", "space_group": "P-31c", "property": "orbital make-up of the electronic states", "method": {"name": "r²SCAN+U+rVV10 (U = 2.4 eV on Ni), with Löwdin's projections of the states", "program": "our DFT code", "known_error": "In our tests on eleven compounds of Cr to Ni, VASP's U, which acts on other orbitals than our DFT code's, gave the d states 1 to 9 points more of the valence edge, in one made the lowest empty state another band's, and moved the d states' centre up by up to 0.4 eV and the anion's p down by up to 0.6 in the five where those were compared, while another choice of orbitals often changes a share by 10 to 60% of itself."}, "notes": ["Our DFT code projects the states on free atoms' orbitals, made orthogonal by Löwdin's method, and our own script averages over energy, so counts and shares are approximate.", "A shell's centre is the mean energy of the middle 80% of its filled states, over all its element's atoms, and its marks are the means around their 10% and 90% points. Its count includes its share of the bonds, so a formally empty shell has one too.", "Energies are from the valence-band top, and states are counted down to −12 eV, or −17 for Sn 5s, Sn 5p and Br 4p. A shell may have gaps between its marks, so its centre is a mean and needn't be a level. Weight in a distant band can pull a mark far out, and the centre too.", "The U lowers the filled states of the shell that it acts on and raises the empty ones, so these figures depend on its size.", "The shares of the highest filled and the lowest empty state are means over any states that are degenerate with them. Those within 0.3 eV can differ, since a flatter band nearby can outweigh that state.", "The rest of the states lies in shells that aren't named, such as most elements' outer s, or in no orbital, as between the atoms. Most metals' empty p shells aren't projected on, so their neighbours' counts and shares take in part of that weight.", "These states are calculated without spin–orbit coupling, which would split Br 4p and Sn 5p.", "The remaining notes are on the crystal's structure and ground state.", "In our tests on five chlorides and bromides, the gap in r²SCAN with a U was up to 1.5 eV too narrow.", "With spin–orbit coupling a gap in r²SCAN+U+rVV10 is usually too narrow, so it needn't be nearer the real one than the gap without.", "r²SCAN+U+rVV10 can choose the wrong magnetic order, or give one to a crystal that really has none."], "values": {"filled_shells": {"Ni 3d": {"electrons_per_atom": 8.3, "centre_eV": -3.25, "lower_mark_eV": -4.9, "upper_mark_eV": -1.5}, "Sn 5s": {"electrons_per_atom": 1.2, "centre_eV": -7.52, "lower_mark_eV": -14.7, "upper_mark_eV": -6.1}, "Sn 5p": {"electrons_per_atom": 1.9, "centre_eV": null, "lower_mark_eV": null, "upper_mark_eV": -2.2}, "Br 4p": {"electrons_per_atom": 5.3, "centre_eV": -1.63, "lower_mark_eV": -3.9, "upper_mark_eV": -0.3}}, "shares_within_0.3_eV_of_the_valence_band_top_percent": {"Br 4p": 94, "Ni 3d": 5, "the rest": 1}, "shares_within_0.3_eV_of_the_conduction_band_bottom_percent": {"Br 4p": 57, "Sn 5s": 37, "Ni 3d": 2, "the rest": 4}, "shares_of_the_highest_filled_state_percent": {"Br 4p": 93, "Ni 3d": 6}, "shares_of_the_lowest_empty_state_percent": {"Br 4p": 54, "Sn 5s": 39, "the rest": 6}}, "structure": {"cell": {"a": 6.502, "c": 12.394}, "sites": [["Ni", "2a", 0, 0, 0.25], ["Sn", "2c", "1/3", "2/3", 0.25], ["Br", "12i", 0.0118, 0.3261, 0.1296]], "relaxed_in": "r²SCAN+U+rVV10 (U = 2.4 eV on Ni)", "starting_structure": "a calculated one, made by putting other elements into a structure from the Materials Project or the Crystallography Open Database and relaxing it with the learned potential PET-OMat"}, "ground_state": {"method": "r²SCAN+U+rVV10", "program": "our DFT code", "energy_above_hull_meV_per_atom": 0, "magnetic_order": "antiferromagnetic"}, "notes_on_the_results": {"notes": ["Part of Sn 5p lies far down, among the s bands, which pull its lower mark down to −14.2 eV, and can pull its centre too, which comes out at −6.11 eV, so neither is given as a value."]}, "run_times": {"this_property": ["Our DFT code, r²SCAN+U+rVV10 single point with density of states (16 atoms, 75 k-points, 500-point k-mesh for the density of states, spin-polarised): 2.1 min on 16 vCPUs (Intel Xeon)."]}}